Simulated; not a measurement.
{"formula": "NiSnBr6", "space_group": "P-31c", "property": "one free layer's structure and bands, and the energy to peel it off the crystal", "method": {"name": "r²SCAN+U+rVV10 (U = 2.4 eV on Ni), with HSE06 for the gap that is marked so", "program": "dft", "known_error": "Layers with moments or a Hubbard U are all but untested against measurement, and in our tests of r²SCAN+rVV10 on others its exfoliation energies lay within the wide scatter of measurements for three crystals and 35% under the one measurement for a fourth, the gaps of 11 monolayers were on average a fifth narrower than tunnelling spectra give on a substrate (which itself narrows them), and the ionisation energies of three dichalcogenides were within 0.15 eV of the usual values on a substrate, so that with the narrow gaps their affinities came out 0.4 to 0.6 eV too large, while wide-gap BN's ionisation energy was 1.5 eV too small. Those tests were all without HSE06."}, "notes": ["The layer's gap and levels depend on the Hubbard U, and on the program: in our tests on three such layers, two programs' gaps differed by 0.03 to 0.5 eV.", "The layer's other figures leave out spin–orbit coupling.", "The free layer keeps the order of spins that it has within the crystal, though the crystal as a whole is antiferromagnetic, and no other was tried.", "The shortest contact between the crystal's layers is Br–Br.", "The layer was relaxed with about 14 Å of vacuum between its images, keeping its symmetry, and wasn't tested for distortions or unstable vibrations. Its cell is converged to about 0.3% by its stress, with any steps made between relaxations in fixed cells.", "The space group and the ground state are the bulk crystal's, as are the sizes of the errors in the later notes, though their warnings about the method hold for the layer too.", "The remaining notes are on the crystal's structure and ground state.", "In our tests on five chlorides and bromides, the gap in r²SCAN with a U was up to 1.5 eV too narrow.", "With spin–orbit coupling a gap in r²SCAN+U+rVV10 is usually too narrow, so it needn't be nearer the real one than the gap without.", "r²SCAN+U+rVV10 can choose the wrong magnetic order, or give one to a crystal that really has none."], "caution": "Some of these results are doubtful; see the notes after them.", "structure": {"free_layer": {"layer_group_in_its_standard_setting": "p312", "cell": {"a": 6.512, "b": 6.512, "gamma": 120.0}, "columns": ["element", "x", "y", "height_Å", "moment_within_its_sphere_μB"], "atoms": [["Ni", 0.3333, 0.6667, 0.0, 1.63], ["Sn", 0.0, 0.0, 0.0, 0.0], ["Br", 0.0209, 0.6801, -1.493, 0.05], ["Br", 0.3199, 0.3408, -1.493, 0.05], ["Br", 0.6592, 0.9791, -1.493, 0.05], ["Br", 0.0209, 0.3408, 1.493, 0.05], ["Br", 0.3199, 0.9791, 1.493, 0.05], ["Br", 0.6592, 0.6801, 1.493, 0.05]], "relaxed_in": "r²SCAN+U+rVV10 (U = 2.4 eV on Ni)"}, "bulk_crystal": {"cell": {"a": 6.502, "c": 12.394}, "sites": [["Ni", "2a", 0, 0, 0.25], ["Sn", "2c", "1/3", "2/3", 0.25], ["Br", "12i", 0.0118, 0.3261, 0.1296]], "relaxed_in": "r²SCAN+U+rVV10 (U = 2.4 eV on Ni)", "starting_structure": "a calculated one, made by putting other elements into a structure from the Materials Project or the Crystallography Open Database and relaxing it with the learned potential PET-OMat"}}, "values": {"exfoliation_energy_meV_per_Å2": 13.0, "exfoliation_energy_meV_per_atom": 60, "layer_band_gap_eV": 2.4, "layer_gap_is_direct": null, "layer_least_direct_gap_within_one_spin_eV": 2.41, "layer_least_direct_gap_at": "K", "layer_band_gap_hse06_eV": 3.1, "layer_band_gap_with_spin_orbit_eV": 2.27, "layer_ionisation_energy_eV": 7.27, "layer_electron_affinity_eV": 4.87, "layer_magnetic_order": "ferromagnetic", "layer_net_moment_μB_per_formula_unit": 2.0, "layer_thickness_between_outermost_nuclei_Å": 2.99, "layer_strain_when_freed_percent": 0.2, "layer_spacing_in_the_crystal_Å": 6.2, "shortest_contact_between_layers_Å": 3.83}, "ground_state": {"method": "r²SCAN+U+rVV10", "program": "dft", "energy_above_hull_meV_per_atom": 0, "magnetic_order": "antiferromagnetic"}, "notes_on_the_results": {"notes": ["The layer's gap comes out indirect, with its valence top at Γ and its conduction bottom at K, but by under 0.1 eV, too little for the method to settle.", "In HSE06, by the DFT code, at the same positions and without spin–orbit coupling, the layer's gap is 3.10 eV. The crystal's gap in HSE06 is 2.98 eV.", "In the DFT code's r²SCAN+U+rVV10, the layer's gap is 2.27 eV with spin–orbit coupling and 2.40 eV without. The run with the coupling was started with the spins along the layer's normal."]}, "run_times": {"this_property": ["r²SCAN+U+rVV10 single point, 3 runs (spin-polarised): from 23 s (8 atoms, 16 k-points, cell with vacuum) to 42 s (16 atoms, 48 k-points) on 4 vCPUs (Intel Xeon), summing to 96 s.", "r²SCAN+U+rVV10 single point, 7 runs (16 atoms, 48 k-points, spin-polarised): 9 to 39 s each on 16 vCPUs, summing to 3.3 min.", "r²SCAN+U+rVV10 relaxation in a fixed cell, 3 runs (8 atoms, 16 k-points, spin-polarised, cell with vacuum): from 15 s (5 steps) to 17 s (4 steps) on 16 vCPUs (Intel Xeon), summing to 49 s.", "r²SCAN+U+rVV10 single point with band energies, 4 runs (8 atoms, 16 k-points, spin-polarised, cell with vacuum): from 13 s (bands at 18 k-points) to 31 s (bands at 38 k-points) on 16 vCPUs (Intel Xeon), summing to 81 s.", "r²SCAN+U+rVV10 single point with band energies (8 atoms, 12 k-points, bands at 13 k-points, spin-polarised, cell with vacuum): 49 s on 4 vCPUs (Intel Xeon).", "HSE06 single point with band energies, 2 runs (spin-polarised): 1.9 min (8 atoms, 12 k-points, bands at 3 k-points, cell with vacuum) and 3.0 min (16 atoms, 32 k-points, bands at 4 k-points) on 16 vCPUs (Intel Xeon).", "r²SCAN+U+rVV10+SOC single point with band energies, 2 runs (8 atoms, 12 k-points, cell with vacuum): 25 s (with a search for the band edges over many further k-points) and 40 s (bands at 13 k-points) on 16 vCPUs (Intel Xeon).", "Together these used 3.2 vCPU-hours."]}}